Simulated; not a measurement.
{"step": "HCHO* → HCO* + H*", "covered_by": "PF3*, 3 in the cell, or 3.0 a nm²", "face": "Rh(111)", "about": "Part of a network of reactions for the thermal atomic layer deposition of Rh on itself. The slab was cut from the crystal at rev-vdW-DF2's lattice (a = 3.811 Å), and is 6.6 Å thick, with its lowest 50% of atoms held. In rev-vdW-DF2's tests of this slab with Cl, CO and an adatom, a finer k-mesh than the energies' moved an energy of adsorption by up to 0.01 eV (0.6%), a wider cell (where the site was the same) by 0.04 eV (2.1%), and more held layers by 0.06 eV (3.0%), where the percentages are of those energies' mean size. The clean slab has no moment in rev-vdW-DF2, but r²SCAN+rVV10 has a magnetic state that is 3 meV an atom lower, which isn't used.", "method": "Plane-wave PAW DFT in our DFT code. rev-vdW-DF2 made the structures and vibrations, from starts that learned potentials proposed, and r²SCAN+rVV10, optB88-vdW and RPBE are single points on those structures. optB88-vdW is close kin to rev-vdW-DF2, so their agreement shows little. RPBE has no dispersion, so it binds large fragments too weakly, to the slab and to each other. A star marks what is adsorbed. Energies are electronic, with no zero-point energy unless they say so. PET-MAD ran with D3 dispersion. The slab is Rh64, with its lowest 32 atoms held, in a cell of 1.01 nm² by 22.5 Å, with a dipole correction. Its k-mesh is 2×2 shifted for structures and 3×3 shifted for energies, which are extrapolated from a Gaussian smearing of 0.2 eV. Each energy had a search for lower electronic states. rev-vdW-DF2's also tested for a magnet, and the other methods have spin only where it found one. In a bond or a structure the slab's atoms are marked (s) and the layer's (l), and z is from the slab's highest atom under the layer alone. Atoms count as bonded within 1.22 times the sum of their covalent radii plus 0.1 Å, and hollows of different stacking aren't told apart. Wavenumbers are with the slab held still, so by the reduced mass the stretch of a bond to one of its atoms is too low, by up to about half where that atom is much the lighter. The layer is held still too, so the stretch of a heavy atom's bond to one of its light atoms can be several times too low. The layer's copies are spectators, and whatever the equation names is added to them. Every structure has that same count, which stay whole on the slab but are arranged anew, and its energy is taken against the layer alone, as its own search arranged it, which needn't be the lowest way. What is added can squeeze the spectators into the rest of a small cell, which can cost more than on a wide face at this coverage. Only a metal atom that is added, bare or in a complex, may bond to spectators, and not if one of its ligands is their like. Any other bond to one counts as another species, and so as another step. Whether such a layer would form, or last at a process's temperature, isn't tested here. Each reactant and product is at its lowest found, in a cell of its own with the whole layer.", "the_layer_alone_in_rev-vdW-DF2": {"copies_by_their_bonds": {"P to 1 Rh": 3}}, "search": "The learned potential PET-MAD began 18 scans and 40 guesses with the bonds half made, tried tops in 64 further arrangements of the spectators, and refined the lowest. DFT tried 3 of its lowest paths, and a lower one may exist. Moves between sites, of the spectators too, are taken to be faster than the step.", "known_errors": ["Against 15 barriers of small molecules on Ru, Rh, Ir and NiAl, derived from measurements (three are those of functionals that match molecular beams, one of them RPBE), the mean absolute error was 0.41 eV (46% of the mean size) in rev-vdW-DF2, 0.50 (55%) in r²SCAN+rVV10, 0.35 (39%) in optB88-vdW and 0.16 (18%) in RPBE. On average rev-vdW-DF2 put the 7 from the gas 0.56 eV (77%) too low, the 5 splittings on the surface 0.29 eV (31%) too low and the 3 recombinations 0.28 eV (22%) too high. In rev-vdW-DF2, 29 differences between them of over 0.2 eV (0.87 on average) were 58% off, and 86% had the right sign. So rev-vdW-DF2 missed our pass mark (0.2 eV and 25%, with differences under 50% off and 85% right in sign). RPBE met it. Trends between faces are barely tested. No measured case had a halogen, a precursor or a large ligand, or was on Mo or a silicide.", "That check is of clean faces. Among spectators only two values were checked, water's binding among O on Ru and CO's barrier to burning among O on Rh (with 0.44 of a layer, against the measured 0.5), and the mean absolute error was 0.18 eV (20% of the mean size) in rev-vdW-DF2, 0.33 (37%) in r²SCAN+rVV10, 0.18 (21%) in optB88-vdW and 0.27 (30%) in RPBE. These are too few for a pass.", "A lower arrangement may exist. A fragment that is no step's reactant has seldom had such a start.", "Of 161 random states and tops on covered faces, a search twice as long from another seed found one lower by over 0.1 eV for 29 (18%), by 1.12 eV at most, and only a higher one for 25. It found one for 1 of the 2 that had none.", "In 14 random cases with no spin in the narrower cells, VASP's r²SCAN+rVV10 gave the saddles' heights over their two ends within 0.008 eV of this program's on average (1.0% of their mean size), and 0.04 eV at worst."], "outcome": "The top is a saddle that was converged on DFT's forces, with a negative curvature along its mode. DFT relaxations from its two sides gave the structures before and after it. Those could stop at 0.05 eV/Å, so either may be a shelf and no true minimum.", "top_above_the_reactants_eV": {"covered": {"rev-vdW-DF2": 0.15, "r²SCAN+rVV10": 0.11, "optB88-vdW": 0.24, "RPBE": 0.19, "range": "0.13 eV, 75% of their mean size (0.13 eV without RPBE)"}, "clean": {"rev-vdW-DF2": 0.13, "r²SCAN+rVV10": 0.11, "optB88-vdW": 0.22, "RPBE": 0.14}}, "top_above_the_free_molecule_eV": {"covered": {"rev-vdW-DF2": -1.01, "r²SCAN+rVV10": -1.31, "optB88-vdW": -0.93, "RPBE": -0.09, "range": "1.22 eV, 146% of their mean size (0.38 eV without RPBE)", "signs": "agree"}, "clean": {"rev-vdW-DF2": -1.0, "r²SCAN+rVV10": -1.29, "optB88-vdW": -0.9, "RPBE": -0.21}}, "top_above_the_products_eV": {"covered": {"rev-vdW-DF2": 0.65, "r²SCAN+rVV10": 0.67, "optB88-vdW": 0.64, "RPBE": 0.63, "range": "0.04 eV, 6% of their mean size (0.03 eV without RPBE)"}, "clean": {"rev-vdW-DF2": 0.65, "r²SCAN+rVV10": 0.68, "optB88-vdW": 0.64, "RPBE": 0.63}}, "reaction_energy_eV": {"covered": {"rev-vdW-DF2": -0.5, "r²SCAN+rVV10": -0.56, "optB88-vdW": -0.4, "RPBE": -0.44, "range": "0.16 eV, 34% of their mean size (0.16 eV without RPBE)", "signs": "agree"}, "clean": {"rev-vdW-DF2": -0.52, "r²SCAN+rVV10": -0.57, "optB88-vdW": -0.43, "RPBE": -0.49}}, "rise_of_the_top_from_the_clean_face_eV": {"rev-vdW-DF2": -0.01, "r²SCAN+rVV10": -0.02, "optB88-vdW": -0.03, "RPBE": 0.12, "range": "0.15 eV, of values near zero (0.02 eV without RPBE)", "signs": "too near zero to tell"}, "rates": {"about": "By transition-state theory, at kT/h over the highest in free energy of the top and the two sides, with no tunnelling, diffusion or count of equivalent paths. Where two fragments meet, a constant is per site, and is to be multiplied by both coverages. The adsorbate's atoms vibrate harmonically on a rigid slab, with imaginary modes and those under 50 cm⁻¹ raised to that, which understates the entropy of what is loosely bound. They leave out the layer's own vibrations and the entropy of its arrangements.", "°C": [200, 300, 400], "forward": {"rev-vdW-DF2_zero_point_change_to_the_top_eV": -0.14, "rev-vdW-DF2_prefactor_over_the_top_at_300_°C_per_s": "8.6e+12", "log10_rate_constant_per_s": {"rev-vdW-DF2": [12.8, 12.9, 12.9], "r²SCAN+rVV10": [13.0, 13.1, 13.1], "optB88-vdW": [11.8, 12.1, 12.3], "RPBE": [12.3, 12.4, 12.6], "range": [1.2, 1.0, 0.8], "range_without_RPBE": [1.2, 1.0, 0.8]}}, "backward": {"rev-vdW-DF2_zero_point_change_to_the_top_eV": 0.01, "rev-vdW-DF2_prefactor_over_the_top_at_300_°C_per_s": "8.3e+12", "log10_rate_constant_per_s": {"rev-vdW-DF2": [5.8, 7.1, 8.0], "r²SCAN+rVV10": [5.4, 6.8, 7.7], "optB88-vdW": [5.9, 7.2, 8.1], "RPBE": [6.0, 7.3, 8.1], "range": [0.6, 0.5, 0.4], "range_without_RPBE": [0.5, 0.4, 0.4]}}, "from_the_gas": {"about": "Of an ideal gas that is trapped at every collision, and then either leaves or takes this step, on 15 sites a nm². It assumes a free way to where the path begins, which may be a ready hole in the layer, so the real chance may be orders of magnitude lower.", "collisions_per_site_and_s_at_10_Pa": [15000.0, 13000.0, 12000.0], "log10_chance_per_collision_if_the_way_in_is_free": {"rev-vdW-DF2": [0.0, 0.0, 0.0], "r²SCAN+rVV10": [0.0, 0.0, 0.0], "optB88-vdW": [0.0, 0.0, 0.0], "RPBE": [-2.8, -3.0, -3.1], "range": [2.8, 3.0, 3.1], "range_without_RPBE": [0.0, 0.0, 0.0]}}}, "in_rev-vdW-DF2": {"apart": {"HCHO*": "C to 1 Rh; O to 2 Rh", "HCO*": "C to 2 Rh; O to 1 Rh", "H*": "H to 3 Rh"}, "along_the_path": {"before": {"eV_against_the_top_on_the_structures_mesh": 0.0, "parting_C1–H3_Å": 1.25, "bonded": "C to 2 Rh; H to 1 Rh; O to 1 Rh"}, "top": {"eV_against_the_top_on_the_structures_mesh": 0.0, "parting_C1–H3_Å": 1.39, "bonded": "C to 2 Rh; H to 1 Rh; O to 1 Rh"}, "after": {"eV_against_the_top_on_the_structures_mesh": -0.68, "parting_C1–H3_Å": 2.99, "bonded": "C to 2 Rh; H to 3 Rh; O to 1 Rh"}}, "at_the_top": {"bonds_to_the_slab_Å": {"C1–Rh(s)": [2.13, 2.19], "H3–Rh(s)": [1.66], "O4–Rh(s)": [2.06]}, "own_bonds_Å": {"C1–H2": 1.11, "C1–H3": 1.39, "C1–O4": 1.31}, "bader_charge_e": -0.36, "bader_charges_e": {"C1": 0.51, "H2": 0.1, "H3": 0.0, "O4": -0.97}, "work_function_eV": {"the_layer_alone": 5.61, "with_it": 5.49}, "wavenumbers_cm-1": "385i 170 221 275 364 499 734 951 1178 1214 1767 2887", "to_the_nearest_spectators_Å": ["C1–F(l) 3.25", "O4–P(l) 3.36", "H2–F(l) 3.79"], "structure_Å": "C1 0.00 0.00 1.56; H2 -0.33 -0.67 2.38; H3 1.32 -0.43 1.58; O4 -0.08 1.28 1.82; Rh(s) -1.28 -0.43 -0.08; Rh(s) 1.39 -0.42 -0.08; Rh(s) 0.04 1.95 -0.12; F(l) -2.92 0.16 2.98; P(l) -1.38 4.36 2.14; F(l) -0.06 -4.41 2.89"}}, "doubts": ["The barrier to getting through the layer from the gas has no estimate here, and may be what limits this step.", "Some of these results are doubtful; see the notes after them."], "notes_on_the_results": {"doubts": ["In rev-vdW-DF2 1 of 3 starts of HCO* on the clean face didn't stay as they were. The lowest of those became CO* + H*, 1.05 eV below the given state, which may be short-lived."]}, "run_times": ["a search for a fragment's layers with the learned potential PET-MAD (96 atoms): 1,648 s on 16 vCPUs (AMD EPYC).", "anneals by molecular dynamics, and relaxations with a learned potential, and not DFT (76 atoms): 96 s on one shared H100.", "relaxations with a learned potential, and not DFT (76 atoms): 1 s on one shared H100.", "rev-vdW-DF2 relaxation of a slab in our DFT code, 4 runs (76 atoms): 60 to 144 s each on 16 vCPUs (AMD EPYC).", "rev-vdW-DF2 single point on a slab in our DFT code, with a search for lower electronic states, 3 runs (76 to 80 atoms): 48 to 393 s each on 16 vCPUs (AMD EPYC, Intel Xeon).", "a search for a fragment's poses with the learned potential PET-MAD (68 atoms): 93 s on 16 vCPUs (AMD EPYC).", "a search for a step's saddles with the learned potential PET-MAD, 2 runs (68 to 80 atoms): 809 to 1,726 s each on 16 vCPUs (AMD EPYC, Intel Xeon).", "a search for a fragment's poses among spectators with the learned potential PET-MAD (80 atoms): 437 s on 16 vCPUs (Intel Xeon).", "rev-vdW-DF2 search for a saddle and its ends in our DFT code, with the learned potential PET-MAD choosing the steps (80 atoms): 1,905 s on 16 vCPUs (Intel Xeon).", "r²SCAN+rVV10 single point on a slab in our DFT code, with a search for lower electronic states, 2 runs (76 to 80 atoms): 117 to 335 s each on 16 vCPUs (AMD EPYC, Intel Xeon).", "optB88-vdW single point on a slab in our DFT code, with a search for lower electronic states, 2 runs (76 to 80 atoms): 39 to 229 s each on 16 vCPUs (AMD EPYC, Intel Xeon).", "RPBE single point on a slab in our DFT code, with a search for lower electronic states, 2 runs (76 to 80 atoms): 44 to 75 s each on 16 vCPUs (AMD EPYC, Intel Xeon).", "rev-vdW-DF2 force constants of an adsorbate by finite differences in our DFT code (80 atoms): 578 s on 16 vCPUs (Intel Xeon)."]}